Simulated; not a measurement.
{"formula": "GaBi", "space_group": "Cmcm", "property": "Bader charges", "method": {"name": "r²SCAN+rVV10, with Bader's analysis of the density", "program": "our DFT code", "known_error": "In our tests on over 100 crystals, our DFT code's and VASP's mean charges of an element differed by 0.01 e in the median, and by about 0.3 e at most, in perchlorates, where our DFT code's match a calculation with all the electrons."}, "notes": ["A Bader charge is not an oxidation state: in a salt it's usually smaller, and in an alloy it also counts how the atoms share the space.", "Our own script averages the atoms' charges, and gives any maximum of the density on a bond between two like atoms of a non-metal or metalloid to those atoms.", "Electrons between the atoms, as in an electride, count as an atom's unless the density has a maximum there.", "The values leave out spin–orbit coupling."], "caution": "The crystal's structure or ground state is in some doubt; see the notes after the results.", "structure": {"cell": {"a": 3.183, "b": 16.767, "c": 3.86}, "sites": [["Ga", "4c", 0, 0.2164, 0.25], ["Bi", "4c", 0, 0.9226, 0.25]], "relaxed_in": "r²SCAN+rVV10", "starting_structure": "a calculated one from the Alexandria database"}, "values": {"mean_charges_e": {"Ga": 0.0, "Bi": 0.0}, "mean_basin_volumes_Å3": {"Ga": 20.0, "Bi": 31.5}}, "ground_state": {"method": "r²SCAN+rVV10", "program": "our DFT code", "energy_above_hull_meV_per_atom": 135, "magnetic_order": "none"}, "notes_on_the_results": {"notes": ["The remaining notes are on the crystal's structure and ground state.", "The crystal's relaxation began in space group P2_1/m with 4 atoms in the primitive cell, and ended within 0.03 Å of the higher symmetry of space group Cmcm.", "Started from a learned potential's guess instead, DFT relaxes the crystal into another form, with space group Cmcm and 26.03 Å³ per atom, which is 9 meV per atom lower.", "Another structure of this formula, one from the Materials Project in space group F-43m, lies 131 meV per atom below the crystal."]}, "run_times": {"this_property": ["Our DFT code, r²SCAN+rVV10 single point with Bader charges (4 atoms, 2,112 k-points): 19 s on 16 vCPUs (Intel Xeon)."]}}